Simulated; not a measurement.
{"material": "amorphous SiO₂/largely crystalline HfO₂ with an oxide layer of 75% Ag and 25% Mg", "family": "dipole layers between amorphous silica and largely crystalline hafnia", "design": {"dopant": "Mg", "codopant": "Ag", "share": 75}, "added_cations_1e14_per_cm2": {"Ag": 5.44, "Mg": 1.81}, "method": "Learned potentials made this structure. NEP89 quenched the two films, and PET-MAD relaxed them, and then, with every mass set to 25 u, melted the middle of the stack at 5000 K, held it at 3200 K for 4.5 ps, cooled it to 1400 K in 9 ps and then to 100 K, and relaxed it. r²SCAN at 500 eV (PAW, Γ point, dipole correction) then relaxed it for up to 12 steps, towards 0.12 eV/Å. Atoms tagged 0 stayed where the potentials put them, and those tagged 2 moved as one body. The undoped stacks' and crystalline oxides' values were calculated beforehand in the DFT code, with the same PAW files. A threshold shift is the vacuum step of a blank, which is the same stack with a layer of HfO₂, less this stack's.", "check_against_measurements": "This method missed its check: for six elements, differences between mean shifts were 0.32 V off, where 0.25 was allowed and predicting no change gives 0.44. That supports a large change's direction, and not its size. The other quantities are unchecked. No measured shift was compared for Ag.", "limits": "There is no silicon channel, gate metal or fixed charge, and the layer was put at the interface by hand. The potentials have no explicit long-range electrostatics. PET-MAD's energies favour large dipoles more than r²SCAN's do, so it probably exaggerates differences between layers. The slab's free faces can set its gap. The melt's height is fixed by an assumed volume for each oxide, which the added thickness mostly repeats.", "note": "This is one small glass. Its step scatters from glass to glass by 0.6 to 1.2 V, depending on the layer, so only the mean of many is a prediction. A state's shares are as the DFT code divides it among the atoms, and another division would give other shares.", "zero_of_the_shifts": "The blank only adds HfO₂ to HfO₂, which should shift nothing, yet its vacuum step lies 0.26 ± 0.05 V from that of the stack with no layer, for an unknown cause. So the zero of these shifts is unsure by about that much, and those from the blank were mostly more negative than the measured ones.", "threshold_shift_of_all_cells_V": {"mean": -0.831, "standard_error": 0.078, "cells": 123, "mean_from_the_stack_with_no_layer": -0.569}, "r2SCAN": {"vacuum_step_hafnia_less_silica_eV": -1.466, "slab_gap_eV": 2.086, "highest_filled_state_shares": {"O": 0.48, "Si": 0.03, "Hf": 0.0, "Ag": 0.49, "Mg": 0.0}, "lowest_empty_state_shares": {"O": 0.41, "Si": 0.03, "Hf": 0.02, "Ag": 0.54, "Mg": 0.01}, "threshold_shift_V": -0.23, "largest_force_left_eV_per_angstrom": 1.275, "dopants": {"Ag": {"effective_coordination_number": 3.29, "oxygen_bond_angstrom": 2.372, "share_of_its_oxygens_on_Si": 0.62, "share_of_its_oxygens_on_Hf": 0.5}, "Mg": {"effective_coordination_number": 3.95, "oxygen_bond_angstrom": 2.04, "share_of_its_oxygens_on_Si": 0.25, "share_of_its_oxygens_on_Hf": 0.88}}, "Si_O_Si_bridges": 42, "oxygens_on_one_Si": 12, "O_O_bonds": 0}, "structure_from_the_learned_potentials": {"cell_angstrom": [10.5, 10.5, 28.0], "elements": "O O O O O Si Si O O O O O O O Si O O Si O O O Si Si Si Si O O Si O O O Si O Si O O O O O O O Si O O O Si O Si O O Si Si O O Si O Si O O Si Si O O O Si O Si O O Si O Si O O O O Hf Hf O Hf Hf O O O O O O O O Hf O O Hf Hf O Hf O Hf Hf O O O Hf O Hf Hf O Hf O Hf O O O O Hf O Hf Hf O Hf O Hf O Hf O O O O O O O O O O O O O O O Hf Hf Hf O O Ag Mg Mg O Ag O O Ag Ag O O Ag Ag", "tags": "0001000011000001111000010111010011111001001001101011111011010011100111102112122122111112222121222111112112221121221212221112111222121122212121121111111111111", "positions_angstrom": [[8.595, 2.858, 5.026], [7.49, 2.323, 7.337], [4.572, 2.184, 7.621], [3.765, 5.762, 12.783], [8.938, 7.068, 8.278], [7.246, 3.088, 5.928], [4.482, 1.883, 6.032], [7.182, 4.684, 6.21], [7.72, 3.246, 11.65], [4.865, 0.026, 9.266], [0.291, 10.341, 7.691], [3.583, 8.041, 5.574], [9.866, 8.601, 5.985], [5.073, 6.066, 6.139], [10.054, 2.414, 5.629], [10.004, 4.481, 11.189], [2.558, 3.502, 12.108], [4.344, 1.622, 9.122], [2.727, 1.039, 9.216], [5.875, 2.416, 5.348], [7.478, 7.368, 6.176], [3.532, 6.531, 6.178], [8.811, 2.454, 8.259], [3.355, 6.895, 13.91], [6.568, 6.095, 6.713], [8.649, 3.718, 9.182], [3.021, 8.29, 13.096], [7.403, 9.392, 17.554], [2.935, 6.519, 7.699], [3.221, 5.044, 9.978], [10.207, 0.818, 5.291], [3.209, 9.513, 6.162], [8.0, 9.542, 19.09], [9.913, 8.542, 11.333], [2.789, 9.116, 10.495], [3.609, 0.879, 14.521], [8.998, 1.152, 9.199], [2.65, 5.409, 5.365], [6.499, 6.269, 8.334], [4.842, 2.535, 10.292], [4.184, 0.282, 5.787], [2.167, 3.931, 5.906], [0.85, 5.659, 9.173], [8.343, 9.506, 7.803], [10.048, 2.59, 7.239], [7.645, 6.8, 9.358], [2.109, 0.301, 12.458], [9.527, 10.202, 8.701], [7.73, 5.662, 10.493], [0.786, 3.398, 5.202], [2.862, 4.99, 11.639], [2.232, 9.239, 12.053], [10.007, 9.5, 10.041], [4.658, 7.258, 14.794], [0.332, 5.785, 10.699], [2.064, 4.099, 7.54], [3.321, 9.971, 9.225], [0.708, 8.726, 12.22], [1.741, 9.798, 5.567], [8.462, 4.248, 10.699], [8.673, 8.107, 7.009], [3.147, 9.31, 7.764], [9.851, 7.044, 10.793], [6.331, 7.65, 12.783], [7.026, 8.672, 11.749], [3.262, 2.797, 5.501], [2.335, 5.307, 8.611], [7.142, 8.114, 10.199], [6.42, 10.137, 11.941], [6.182, 7.742, 14.424], [8.617, 8.818, 12.23], [0.245, 10.005, 6.101], [4.079, 2.731, 22.907], [0.061, 9.721, 19.276], [6.318, 2.314, 15.31], [1.637, 2.73, 22.968], [8.962, 0.958, 18.892], [2.786, 4.48, 22.542], [9.286, 7.98, 20.953], [1.507, 0.926, 14.344], [0.198, 6.229, 21.443], [9.327, 9.735, 22.903], [5.536, 4.514, 17.285], [3.155, 9.406, 18.119], [2.256, 6.412, 15.066], [5.257, 9.85, 19.415], [10.401, 2.77, 19.208], [9.326, 2.734, 22.906], [6.885, 2.732, 22.96], [2.785, 0.98, 22.541], [6.566, 0.982, 21.142], [0.121, 4.655, 17.175], [8.032, 4.481, 22.534], [4.206, 4.699, 18.744], [1.637, 9.728, 22.966], [0.2, 2.732, 21.437], [9.289, 0.988, 20.95], [1.285, 9.855, 17.629], [4.025, 0.833, 18.84], [0.717, 7.813, 17.483], [1.111, 9.971, 15.635], [2.544, 4.151, 17.76], [2.786, 7.978, 22.543], [7.195, 6.789, 15.161], [4.582, 8.034, 18.734], [5.448, 6.232, 21.433], [6.562, 4.482, 21.143], [8.033, 7.981, 22.535], [8.067, 4.013, 16.872], [6.481, 2.74, 17.357], [4.038, 0.982, 20.956], [1.551, 5.983, 11.708], [6.886, 6.232, 22.959], [4.079, 9.734, 22.913], [1.655, 6.087, 16.937], [4.037, 7.986, 20.956], [9.485, 7.817, 18.761], [8.035, 0.982, 22.533], [1.314, 0.981, 21.152], [0.201, 9.729, 21.436], [10.488, 6.126, 19.362], [1.08, 2.775, 17.404], [4.988, 2.727, 19.164], [5.448, 2.732, 21.434], [10.218, 0.955, 17.302], [8.777, 8.774, 16.878], [3.278, 6.566, 18.012], [1.312, 4.482, 21.156], [1.639, 6.229, 22.974], [4.082, 6.232, 22.91], [5.363, 6.259, 19.374], [6.887, 9.732, 22.961], [1.406, 2.525, 15.496], [7.5, 0.491, 17.109], [9.284, 4.488, 20.951], [4.035, 4.486, 20.953], [9.327, 6.231, 22.914], [7.817, 2.603, 18.919], [1.314, 7.976, 21.154], [5.348, 0.577, 15.245], [5.448, 9.733, 21.437], [9.177, 4.531, 18.68], [8.18, 6.308, 18.337], [6.564, 7.983, 21.144], [6.83, 1.379, 10.667], [7.064, 5.817, 16.748], [9.462, 10.334, 15.752], [4.967, 1.122, 17.124], [9.128, 2.898, 15.237], [2.172, 1.24, 18.216], [9.899, 1.033, 14.248], [4.248, 1.904, 12.407], [1.452, 2.253, 10.686], [6.11, 8.419, 17.465], [6.274, 9.358, 14.844], [8.108, 0.62, 13.098], [6.826, 3.128, 13.482]]}, "structure_after_r2SCAN": {"cell_angstrom": [10.5, 10.5, 28.0], "elements": "O O O O O Si Si O O O O O O O Si O O Si O O O Si Si Si Si O O Si O O O Si O Si O O O O O O O Si O O O Si O Si O O Si Si O O Si O Si O O Si Si O O O Si O Si O O Si O Si O O O O Hf Hf O Hf Hf O O O O O O O O Hf O O Hf Hf O Hf O Hf Hf O O O Hf O Hf Hf O Hf O Hf O O O O Hf O Hf Hf O Hf O Hf O Hf O O O O O O O O O O O O O O O Hf Hf Hf O O Ag Mg Mg O Ag O O Ag Ag O O Ag Ag", "tags": "0001000011000001111000010111010011111001001001101011111011010011100111102112122122111112222121222111112112221121221212221112111222121122212121121111111111111", "positions_angstrom": [[8.595, 2.858, 5.026], [7.49, 2.323, 7.337], [4.572, 2.184, 7.621], [4.158, 5.167, 12.476], [8.938, 7.068, 8.278], [7.246, 3.088, 5.928], [4.482, 1.883, 6.032], [7.182, 4.684, 6.21], [7.62, 3.424, 11.619], [5.132, -0.04, 9.12], [0.291, 10.341, 7.691], [3.583, 8.041, 5.574], [9.866, 8.601, 5.985], [5.073, 6.066, 6.139], [10.054, 2.414, 5.629], [9.991, 4.426, 11.165], [2.728, 2.975, 12.017], [4.565, 1.555, 9.122], [2.995, 0.908, 9.415], [5.875, 2.416, 5.348], [7.478, 7.368, 6.176], [3.532, 6.531, 6.178], [8.811, 2.454, 8.259], [3.955, 6.368, 13.602], [6.568, 6.095, 6.713], [8.598, 3.736, 9.159], [3.479, 7.691, 12.756], [8.8, 9.099, 17.104], [2.935, 6.519, 7.699], [3.217, 4.753, 9.889], [10.207, 0.818, 5.291], [3.209, 9.513, 6.162], [9.545, 9.124, 18.589], [10.334, 8.578, 11.325], [3.237, 8.685, 10.246], [4.857, 1.178, 14.004], [9.007, 1.148, 9.229], [2.65, 5.409, 5.365], [6.499, 6.269, 8.334], [5.287, 2.484, 10.158], [4.184, 0.282, 5.787], [2.167, 3.931, 5.906], [0.93, 5.759, 9.284], [8.343, 9.506, 7.803], [10.048, 2.59, 7.239], [7.654, 6.892, 9.33], [3.32, -0.134, 12.153], [9.527, 10.202, 8.701], [7.841, 5.803, 10.469], [0.786, 3.398, 5.202], [2.983, 4.492, 11.521], [2.886, 8.875, 11.842], [10.16, 9.415, 9.94], [5.315, 6.745, 14.365], [0.466, 5.674, 10.844], [2.064, 4.099, 7.54], [3.602, 9.864, 9.189], [1.266, 8.841, 11.993], [1.741, 9.798, 5.567], [8.442, 4.34, 10.646], [8.673, 8.107, 7.009], [3.147, 9.31, 7.764], [10.123, 6.998, 11.118], [6.93, 7.521, 12.539], [7.529, 8.771, 11.77], [3.262, 2.797, 5.501], [2.335, 5.307, 8.611], [7.44, 8.304, 10.189], [6.849, 10.151, 12.266], [6.808, 7.343, 14.166], [9.096, 9.078, 12.251], [0.245, 10.005, 6.101], [5.639, 2.416, 22.274], [1.576, 9.483, 18.644], [8.068, 1.536, 14.793], [3.198, 2.415, 22.335], [10.396, 0.656, 18.317], [4.347, 4.164, 21.909], [10.847, 7.664, 20.32], [2.83, 1.126, 13.678], [1.759, 5.914, 20.81], [10.888, 9.42, 22.271], [6.806, 4.047, 16.585], [4.593, 9.088, 17.52], [2.989, 5.906, 14.828], [6.756, 9.529, 18.77], [11.839, 2.431, 18.67], [10.887, 2.419, 22.273], [8.446, 2.417, 22.328], [4.346, 0.664, 21.908], [8.127, 0.667, 20.51], [1.377, 4.249, 16.676], [9.593, 4.166, 21.902], [5.655, 4.342, 18.132], [3.198, 9.413, 22.333], [1.76, 2.416, 20.804], [10.85, 0.673, 20.317], [2.756, 9.626, 16.947], [5.509, 0.508, 18.167], [2.094, 7.674, 16.849], [2.554, 10.053, 14.975], [3.828, 3.856, 17.463], [4.346, 7.663, 21.91], [7.857, 6.269, 14.684], [5.999, 7.694, 18.16], [7.009, 5.917, 20.8], [8.123, 4.167, 20.511], [9.594, 7.666, 21.902], [9.326, 3.814, 16.298], [7.916, 2.286, 16.746], [5.599, 0.667, 20.323], [1.701, 5.475, 11.852], [8.447, 5.917, 22.326], [5.64, 9.419, 22.28], [2.83, 5.746, 16.784], [5.598, 7.67, 20.323], [10.972, 7.583, 18.152], [9.596, 0.667, 21.9], [2.875, 0.666, 20.519], [1.762, 9.414, 20.804], [12.137, 5.886, 18.671], [2.482, 2.457, 16.927], [6.517, 2.366, 18.563], [7.009, 2.416, 20.801], [11.572, 0.724, 16.69], [10.126, 8.66, 16.208], [4.662, 6.233, 17.544], [2.873, 4.167, 20.523], [3.2, 5.914, 22.341], [5.642, 5.917, 22.277], [6.884, 5.901, 18.713], [8.448, 9.417, 22.328], [2.631, 2.615, 14.986], [8.746, 0.258, 16.986], [10.844, 4.172, 20.318], [5.596, 4.17, 20.32], [10.888, 5.916, 22.282], [9.314, 2.399, 18.333], [2.875, 7.661, 20.522], [6.535, 0.282, 14.392], [7.008, 9.417, 20.805], [10.481, 4.164, 18.105], [9.685, 6.032, 17.82], [8.125, 7.668, 20.511], [7.071, 1.358, 10.914], [8.281, 5.614, 16.413], [10.983, 10.168, 15.031], [6.261, 0.888, 16.402], [10.751, 3.101, 14.636], [3.63, 0.935, 17.631], [11.22, 0.987, 13.546], [5.291, 2.856, 12.492], [1.378, 1.48, 10.986], [7.662, 7.948, 17.024], [6.815, 8.899, 14.723], [9.38, 1.407, 12.412], [7.941, 3.725, 13.762]]}, "run_times": ["melt and quench of 2 cells with the learned potential PET-MAD, 64 runs (157 atoms): 2,581 to 6,597 s each on 4 vCPUs (AMD EPYC, Intel Xeon).", "r²SCAN relaxation, 125 runs (157 atoms): 120 to 1,118 s each on 16 vCPUs (AMD EPYC, Intel Xeon).", "HSE06 single point, 4 runs (157 atoms): 373 to 488 s each on 16 vCPUs (AMD EPYC)."]}